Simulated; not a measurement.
{"formula": "LaCu6P2", "space_group": "P4/mmm", "property": "electric field gradients and quadrupole couplings", "method": {"name": "r²SCAN", "program": "dft", "known_error": "In our tests on 74 crystals, 83 quadrupole couplings of various elements lay typically 10% from the measured ones, and within 25% four times in five, though small ones can be far off."}, "notes": ["The gradients are for atoms at rest. Vzz is the tensor's principal value of largest size. A coupling is the size of eQVzz/h, for the isotope's tabulated quadrupole moment Q (Stone, IAEA, INDC(NDS)-0833, 2021). A site's number counts its element's sites in the structure's order."], "caution": "Some of these results are doubtful; see the notes after them.", "structure": {"cell": {"a": 3.907, "c": 8.626}, "sites": [["La", "1a", 0, 0, 0], ["Cu", "1b", 0, 0, 0.5], ["Cu", "1d", 0.5, 0.5, 0.5], ["Cu", "4i", 0, 0.5, 0.3179], ["P", "2h", 0.5, 0.5, 0.1772]], "relaxed_in": "r²SCAN", "starting_structure": "a calculated one from the Alexandria database"}, "values": {"sites": {"La": {"Vzz_1e21_V_per_m2": 0.9, "asymmetry": 0.0, "isotope": "139La", "quadrupole_coupling_size_MHz": 4.5, "highest_NQR_line_MHz": 0.965}, "Cu1": {"Vzz_1e21_V_per_m2": 0.7, "asymmetry": 0.0, "Vzz_axis": "along c", "isotope": "63Cu", "quadrupole_coupling_size_MHz": 3.73, "highest_NQR_line_MHz": 1.87}, "Cu2": {"Vzz_1e21_V_per_m2": 1.46, "asymmetry": 0.0, "Vzz_axis": "along c (towards a neighbouring P)", "isotope": "63Cu", "quadrupole_coupling_size_MHz": 7.79, "highest_NQR_line_MHz": 3.89}, "Cu3": {"Vzz_1e21_V_per_m2": 1.91, "asymmetry": 0.9, "Vzz_axis": "at right angles to c", "isotope": "63Cu", "quadrupole_coupling_size_MHz": 10.2, "highest_NQR_line_MHz": 5.72}, "P": {"Vzz_1e21_V_per_m2": 5.64, "asymmetry": 0.0}}}, "ground_state": {"method": "r²SCAN", "program": "dft", "energy_above_hull_meV_per_atom": 28, "magnetic_order": "none"}, "notes_on_the_results": {"notes": ["At Cu1, a coarser mesh of k-points changes the gradient by 18%.", "At Cu2, a coarser mesh of k-points changes the gradient by 9%.", "By Löwdin's projections, Cu1's d orbitals hold 9.83 electrons, and dxy + dx²−y² − (dxz + dyz)/2 − dz² is −0.01, with z along the axis of Vzz; Cu2's d orbitals hold 9.78 electrons, and dxy + dx²−y² − (dxz + dyz)/2 − dz² is +0.02, with z along the axis of Vzz; Cu3's d orbitals hold 9.75 electrons, and dxy + dx²−y² − (dxz + dyz)/2 − dz² is −0.05, with z along the axis of Vzz. These counts move charge from anions to cations, so they compare only between sites with like neighbours, and to about 0.03 electron. A positive imbalance makes Vzz more positive, but uneven p orbitals, which aren't counted, often outweigh it.", "At La and P, a coarser mesh of k-points may change the gradient by up to a quarter, or by 0.04 × 10²¹ V/m² where it is small.", "Where the asymmetry is near 1, Vzz's sign and axis say little."]}, "run_times": {"this_property": ["r²SCAN single point with electric field gradients (9 atoms, 3,072 k-points): 24 s on 16 vCPUs (AMD EPYC).", "r²SCAN single point with electric field gradients (9 atoms, 1,440 k-points): 37 s on 4 vCPUs (AMD EPYC).", "r²SCAN single point (9 atoms, 648 k-points): 28 s on 4 vCPUs (AMD EPYC).", "Together these used 11 vCPU-minutes."]}}